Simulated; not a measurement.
{"title": "On GaN(0001), with three Cl for every four top Ga atoms, Zn(C₂H₅)₂ hands one C₂H₅ to one Ga atom, and leaves with one of the surface's halogen atoms", "sort": "barrier of a ligand exchange", "process": "A model of a step in thermal atomic layer etching. Materials and reagents are varied systematically, so this pair needn't be a known or workable etch.", "equation": "Cl* + Zn(C₂H₅)₂ → C₂H₅* + ZnCl(C₂H₅)", "notation": "A star marks what is bound to the surface. Each gas is the one written molecule, though some would condense or form dimers, as those of Al and Ga do strongly.", "surface": "GaN(0001), with three Cl for every four top Ga atoms. The reacting atom is one of the top Ga atoms, chosen for its bonds to Cl. It starts with 3 N and 2 Cl as neighbours, of which no Cl is terminal. Only paths that hand the ligand to that atom were searched.", "series": [{"series": "On chlorides, heavier halides and chlorinated surfaces, Zn(C₂H₅)₂ hands one C₂H₅ to a metal atom, and leaves with one of the surface's halogen atoms", "what_changes": "the surface", "here": "GaN(0001), with three Cl for every four top Ga atoms"}], "method": {"slab": "The slab was cut from the bulk crystal, with 4 bilayers, and H on three in four of the back's N atoms, which fills its bands. The lowest 2 bilayers and those H are held. For this record DFT relaxed all but the 57 held atoms of the slab's 114 (Ga₄₈N₄₈H₉Cl₉), in a periodic cell of 11.01 by 11.01 Å at 120° (1.05 nm²) that is 30 Å high.", "dft": "Plane-wave PAW DFT, with a cutoff of 510 eV (around which the plane waves fade out), a 2×2 mesh of k-points shifted from Γ by 0.5 and 0.5 of a step, Gaussian smearing of 0.02 eV and a dipole correction. Each gas is one molecule in a box, at the same cutoff. Structures were converged on r²SCAN+rVV10's own forces, to 0.03 eV/Å unless a doubt says otherwise, by our optimiser, in which a learned potential only chooses the next point. Each energy is then a single point with a search for lower electronic states, magnetic ones included. The values in HSE06-D3(BJ), rev-vdW-DF2 and RPBE are such single points on r²SCAN+rVV10's structures, and not those methods' own minima or saddles. RPBE has no dispersion term, so can put a state that dispersion binds, as it does a large adsorbed molecule, far too high.", "search": "Paths were searched with the potential PET-MAD (PET-MAD-S 1.6, learned from r²SCAN without spin), with D3(BJ) added. From 32 choices of reacting atoms it relaxed 224 poses with the bonds half made, tried to climb from 34 of them to saddles, and drove the bonds from 20 other starts, and found 16 paths, repeats included. The choices were of these sorts: Zn goes to a terminal Cl that isn't bonded to that Ga atom; Zn goes to a bridging Cl of the same Ga atom; Zn goes to a bridging Cl that isn't bonded to that Ga atom. 4 of the lowest paths were then tried in DFT. The record gives one that runs downhill from the gas if there is one, and otherwise the lowest, preferring those without side reactions. Each saddle has a negative curvature in DFT, and was followed down on both sides. A lower path, or another reaction altogether, may exist. Any barrier between the gas and the path's start wasn't searched for in DFT. Where a path's products lie above its saddle, it was ranked mostly by their energy in the potential. The potential also searched for deeper bound states, from about 30 starts in which the ligand had already passed. By the potential, none was deep enough for its rise to the products to exceed the path's largest.", "zero_point_terms": "They are harmonic, from the vibrations of 19 atoms at and around the reacting bonds, with all the others held. None is given for a value whose free molecule isn't wholly among those atoms.", "warnings": "The optimiser's points go through the program's interface for dynamics, which can warn of a trajectory's energy whenever the search jumps to an unrelated structure. A real change of electronic state at a given structure shows against its single point, and is then listed as a doubt."}, "known_errors": ["This sort missed our check against the temperatures at which chlorosilanes begin to exchange Cl for F on fluoride powders, which tests only an order. Over 14 cases, the path's highest point over the free reagent in r²SCAN+rVV10 put 16 of 22 like pairs (73%) in the measured order, where the mark was 75% and chance gives 50%. No other reagent or sort of surface was tested. Si(CH₃)₄, which doesn't react, lay above SiCl₄ on 5 of the 5 fluorides that have both values, where the mark was 5 of 6. No single step's measured barrier was found.", "A search with twice the effort and another seed led DFT to a highest saddle or a product over 0.1 eV lower in 8 of 28 repeated cases (by up to 1.19 eV), and to another sort of outcome in 3. On bare oxides alone, it found a lower one in 4 of 7. A finer k-mesh changed 14 cases' energies by 0.003 eV on average (0.4% of their mean size), and by at most 0.01.", "Molecules and crystals passed our check of the changes between like cases, against measured or tabulated enthalpies, which include the vibrations that these energies lack. r²SCAN+rVV10's mean errors, with their shares of the enthalpies' mean size, were 0.17 eV (5%) for 19 sublimations of halides, 0.10 eV (9%) for 13 gaseous dimers and adducts, 0.31 eV (33%) for 9 gas reactions that each exchange two to four F for Cl (half of it from InF₃ alone) and 0.33 eV (35%) for 4 reactions that form gaseous acetylacetonates. In the first two groups its values mostly lie above the enthalpies. On r²SCAN+rVV10's structures the four shares were 4, 8, 50 and 52% in HSE06-D3(BJ); 11, 10, 39 and 46% in rev-vdW-DF2; 43, 42, 41 and 53% in RPBE; 4, 5, 35 and 24% in ωB97M-V.", "Energies are electronic ones, extrapolated to no smearing, with no zero-point, thermal or entropy terms and no spin–orbit coupling. They hold for this slab and coverage, and the slab's size wasn't varied for this case."], "doubts": ["The slab is undoped, so the field of the crystal's spontaneous polarisation isn't screened by carriers.", "Some of these results are doubtful; see the notes after them."], "reacting_bonds": {"site_and_mechanism": "Zn goes to a terminal Cl that isn't bonded to that Ga atom", "bonds_to_form": ["C123–Ga90", "Zn115–Cl110"], "bonds_to_break": ["Zn115–C123"]}, "outcome": "Two saddles were found on the path.", "values": [{"quantity": "barrier", "definition": "The energy of saddle 1 less that of the path's start. It's the path's largest rise from a minimum to a later saddle.", "eV": {"r²SCAN+rVV10": 0.82, "HSE06-D3(BJ)": 0.85, "rev-vdW-DF2": 0.96, "RPBE": 1.69}, "agreement": "The slab's 3 methods with dispersion span 0.14 eV, or 17% of r²SCAN+rVV10's value.", "zero_point_term_to_add_eV": {"r²SCAN+rVV10": 0.01}}, {"quantity": "saddle's energy from the gas", "definition": "The energy of saddle 1 less that of the reactants apart. It's negative where the saddle lies below the gas's level.", "eV": {"r²SCAN+rVV10": 0.37, "HSE06-D3(BJ)": 0.31, "rev-vdW-DF2": 0.56, "RPBE": 1.99}, "agreement": "The slab's 3 methods with dispersion agree on the sign, and span 0.25 eV, or 68% of r²SCAN+rVV10's value. RPBE, without dispersion, has the same sign as r²SCAN+rVV10."}, {"quantity": "reverse barrier", "definition": "The energy of saddle 1 less that of the path's end. It's the largest such rise on the way back from the path's end.", "eV": {"r²SCAN+rVV10": 1.13, "HSE06-D3(BJ)": 1.21, "rev-vdW-DF2": 0.97, "RPBE": 0.81}, "agreement": "The slab's 3 methods with dispersion span 0.24 eV, or 21% of r²SCAN+rVV10's value.", "zero_point_term_to_add_eV": {"r²SCAN+rVV10": -0.08}}, {"quantity": "largest rise", "definition": "Each method's own largest rise from one state to a later one, between the reactants and the products, among the states that it calculated. In r²SCAN+rVV10 it's from the path's start to saddle 1.", "eV": {"r²SCAN+rVV10": 0.82, "HSE06-D3(BJ)": 0.85, "rev-vdW-DF2": 0.96, "RPBE": 1.99}, "agreement": "The slab's 3 methods with dispersion span 0.14 eV, or 17% of r²SCAN+rVV10's value.", "zero_point_term_to_add_eV": {"r²SCAN+rVV10": 0.01}}, {"quantity": "adsorption energy", "definition": "The energy of intermediate 2 less that of the reactants apart. It's negative where the gas binds. That state is a chemically bound adduct, with Zn115–Cl110 formed. Only places near the reacting sites were searched.", "eV": {"r²SCAN+rVV10": -0.63, "HSE06-D3(BJ)": -0.76, "rev-vdW-DF2": -0.22, "RPBE": 1.25}, "agreement": "The slab's 3 methods with dispersion agree on the sign, and span 0.54 eV, or 86% of r²SCAN+rVV10's value. RPBE, without dispersion, has the opposite sign to r²SCAN+rVV10."}, {"quantity": "reaction energy", "definition": "The energy of the products apart less that of the reactants apart. It's negative where the step releases energy. The surface after was relaxed from this path's end, and may not be in its lowest form.", "eV": {"r²SCAN+rVV10": -0.38, "HSE06-D3(BJ)": -0.41, "rev-vdW-DF2": -0.34, "RPBE": -0.02}, "agreement": "The slab's 3 methods with dispersion agree on the sign, and span 0.07 eV, or 18% of r²SCAN+rVV10's value."}, {"quantity": "reaction energy before anything leaves", "definition": "The energy of the path's end less that of the reactants apart.", "eV": {"r²SCAN+rVV10": -0.76, "HSE06-D3(BJ)": -0.9, "rev-vdW-DF2": -0.41, "RPBE": 1.18}, "agreement": "The slab's 3 methods with dispersion agree on the sign, and span 0.49 eV, or 64% of r²SCAN+rVV10's value. RPBE, without dispersion, has the opposite sign to r²SCAN+rVV10."}, {"quantity": "desorption energy of what leaves", "definition": "The energy of the products apart less that of the path's end. It includes the surface's relaxation afterwards, and no barrier to it was searched for.", "eV": {"r²SCAN+rVV10": 0.38, "HSE06-D3(BJ)": 0.48, "rev-vdW-DF2": 0.07, "RPBE": -1.2}, "agreement": "The slab's 3 methods with dispersion agree on the sign, and span 0.41 eV, or 108% of r²SCAN+rVV10's value. RPBE, without dispersion, has the opposite sign to r²SCAN+rVV10."}], "rate_constants": {"about": "log₁₀ of rates in s⁻¹ over one saddle at one site, by harmonic transition-state theory. Each takes its method's energies, and r²SCAN+rVV10's quantum vibrations of the atoms that the zero-point terms cover, with those under 50 cm⁻¹ raised to that. The spread is that of the methods with dispersion. It isn't the whole error, since tunnelling, other paths, anharmonic motion and the other atoms' entropy are left out. None is given where a barrier is too low for the theory, or from a molecule that the method binds by under 3kT. They haven't been checked against measurements, and aren't rates of growth or etching.", "tables": [{"of": "From the path's start over saddle 1. The molecule can desorb instead, so this doesn't rank gases by how readily they react.", "rates": [{"celsius": 150, "log10_per_second": {"r²SCAN+rVV10": 1.1, "HSE06-D3(BJ)": 0.8, "rev-vdW-DF2": -0.6, "RPBE": null}, "spread_in_decades": 1.7}, {"celsius": 250, "log10_per_second": {"r²SCAN+rVV10": 2.9, "HSE06-D3(BJ)": 2.7, "rev-vdW-DF2": 1.6, "RPBE": null}, "spread_in_decades": 1.3}, {"celsius": 350, "log10_per_second": {"r²SCAN+rVV10": 4.2, "HSE06-D3(BJ)": 4.0, "rev-vdW-DF2": 3.1, "RPBE": null}, "spread_in_decades": 1.1}]}, {"of": "Backwards from the path's end over saddle 1. The molecule can desorb instead, so this doesn't rank gases by how readily they react.", "rates": [{"celsius": 150, "log10_per_second": {"r²SCAN+rVV10": 0.2, "HSE06-D3(BJ)": -0.7, "rev-vdW-DF2": null, "RPBE": null}}, {"celsius": 250, "log10_per_second": {"r²SCAN+rVV10": 2.6, "HSE06-D3(BJ)": 1.9, "rev-vdW-DF2": null, "RPBE": null}}, {"celsius": 350, "log10_per_second": {"r²SCAN+rVV10": 4.3, "HSE06-D3(BJ)": 3.7, "rev-vdW-DF2": null, "RPBE": null}}]}]}, "notes": ["Where two minima follow each other on the path, the saddle between them wasn't located. They can differ in conformation or in bonding."], "states": {"about": "All of these are r²SCAN+rVV10's, unless a key names another method. An atom's number is its place in the cell, and a bonded neighbour is any atom within about 1.3 times the sum of the covalent radii, which at a saddle can be a mere contact. Energies count from the surface before the step, with any arriving gas far away. An imaginary wavenumber is from DFT's curvature along a direction that the optimiser's model gave, so its size is a lower limit. Stiff vibrations are the harmonic ones above 1300 cm⁻¹, of the atoms around the reacting bonds alone. A slab's gap and edges are those of the whole thin slab at its k-points, surface states and underside included, so they aren't the material's own. Those points omit Γ, so they can overstate even the slab's gap, and serve only to compare states. Where a molecule has no bound empty level, its LUMO is a state of its box. The dipole is the whole cell's, and is positive where its positive end is on top.", "in_order": [{"state": "the surface before the step", "is": "a minimum", "bonded_neighbours_Å": {"Ga90": "N74 1.95, N78 1.97, N81 1.98, Cl111 2.58, Cl107 2.64", "Cl110": "Ga91 2.17"}, "bader_charges_e": {"Ga90": 1.68, "Cl110": -0.61}, "gap_eV": {"r²SCAN+rVV10": 3.03, "HSE06-D3(BJ)": 3.75}, "band_edges_from_the_vacuum_eV": {"r²SCAN+rVV10": {"highest_filled": -7.92, "lowest_empty": -4.89}, "HSE06-D3(BJ)": {"highest_filled": -8.5, "lowest_empty": -4.75}}, "dipole_e_Å": -2.03}, {"state": "the arriving gas", "is": "a molecule of ZnC₄H₁₀", "lengths_Å": {"Zn115–C123": 1.93}, "bonded_neighbours_Å": {"Zn115": "C116 1.93, C123 1.93", "C123": "H125 1.10, H126 1.10, C124 1.53, Zn115 1.93"}, "bader_charges_e": {"Zn115": 0.78, "C123": -0.31}, "homo_lumo_gap_eV": {"r²SCAN+rVV10": 5.2, "HSE06-D3(BJ)": 5.56}}, {"state": "the path's start", "is": "a minimum", "energy_eV": -0.46, "lengths_Å": {"C123–Ga90": 4.93, "Zn115–Cl110": 3.52, "Zn115–C123": 1.93}, "bonded_neighbours_Å": {"Ga90": "N74 1.95, N78 1.97, N81 1.97, Cl111 2.59, Cl107 2.63", "Cl110": "Ga91 2.18", "Zn115": "C123 1.93, C116 1.93", "C123": "H126 1.10, H125 1.10, C124 1.53, Zn115 1.93"}, "bader_charges_e": {"Ga90": 1.68, "Cl110": -0.62, "Zn115": 0.78, "C123": -0.31, "sum over the atoms from the gas": 0.01}, "gap_eV": {"r²SCAN+rVV10": 0.76, "HSE06-D3(BJ)": 1.39}, "dipole_e_Å": -2.02}, {"state": "saddle 1", "is": "a saddle", "energy_eV": 0.37, "lengths_Å": {"C123–Ga90": 2.87, "Zn115–Cl110": 2.63, "Zn115–C123": 1.99}, "angles_deg": {"Zn115–C123–Ga90": 131, "C123–Zn115–Cl110": 84}, "imaginary_wavenumber_per_cm": 69, "bonded_neighbours_Å": {"Ga90": "N74 1.97, N81 1.97, N78 1.99, Cl111 2.78", "Cl110": "Ga91 2.17, Zn115 2.63", "Zn115": "C116 1.94, C123 1.99, Cl110 2.63", "C123": "H125 1.09, H126 1.10, C124 1.52, Zn115 1.99"}, "bader_charges_e": {"Ga90": 1.56, "Cl110": -0.62, "Zn115": 0.86, "C123": -0.35}, "gap_eV": {"r²SCAN+rVV10": 1.23, "HSE06-D3(BJ)": 1.73}, "dipole_e_Å": -1.94, "other_bonds_since_the_reactants": "Ga85–Cl108, Ga90–Cl107 and Ga92–Cl114 parted"}, {"state": "intermediate 1", "is": "a minimum", "energy_eV": -0.62, "lengths_Å": {"C123–Ga90": 2.01, "Zn115–Cl110": 2.33, "Zn115–C123": 2.41}, "other_bonds_since_the_reactants": "Ga89–Cl106 and Cl108–Zn115 formed, and Ga85–Cl108, Ga89–Cl109, Ga90–Cl107, Ga90–Cl111 and Ga92–Cl114 parted"}, {"state": "intermediate 2", "is": "a minimum", "energy_eV": -0.63, "lengths_Å": {"C123–Ga90": 2.02, "Zn115–Cl110": 2.33, "Zn115–C123": 2.4}, "bonded_neighbours_Å": {"Ga90": "N81 1.98, N74 1.99, N78 2.04, C123 2.02", "Cl110": "Ga91 2.23, Zn115 2.33", "Zn115": "C116 1.93, C123 2.40, Cl110 2.33, Cl108 2.47", "C123": "H125 1.09, H126 1.10, C124 1.54, Ga90 2.02, Zn115 2.40"}, "bader_charges_e": {"Ga90": 1.53, "Cl110": -0.6, "Zn115": 0.96, "C123": -0.43}, "gap_eV": {"r²SCAN+rVV10": 2.03, "HSE06-D3(BJ)": 2.66}, "dipole_e_Å": -1.86, "other_bonds_since_the_reactants": "Ga89–Cl106 and Cl108–Zn115 formed, and Ga85–Cl108, Ga89–Cl109, Ga90–Cl107, Ga90–Cl111 and Ga92–Cl114 parted"}, {"state": "saddle 2", "is": "a saddle", "energy_eV": -0.44, "lengths_Å": {"C123–Ga90": 2.0, "Zn115–Cl110": 2.25, "Zn115–C123": 3.35}, "angles_deg": {"Zn115–C123–Ga90": 119, "C123–Zn115–Cl110": 67}, "imaginary_wavenumber_per_cm": 27, "bonded_neighbours_Å": {"Ga90": "C123 2.00, N81 2.01, N74 2.01, N78 2.06", "Cl110": "Ga91 2.25, Zn115 2.25", "Zn115": "C116 1.93, Cl110 2.25, Cl108 2.34", "C123": "H125 1.08, H126 1.09, C124 1.54, Ga90 2.00"}, "bader_charges_e": {"Ga90": 1.49, "Cl110": -0.59, "Zn115": 0.94, "C123": -0.36}, "gap_eV": {"r²SCAN+rVV10": 1.92, "HSE06-D3(BJ)": 2.65}, "dipole_e_Å": -1.76, "other_bonds_since_the_reactants": "Ga89–Cl106 and Cl108–Zn115 formed, and Ga85–Cl108, Ga89–Cl109, Ga90–Cl107, Ga90–Cl111 and Ga92–Cl114 parted"}, {"state": "the path's end", "is": "a minimum", "energy_eV": -0.76, "lengths_Å": {"C123–Ga90": 1.98, "Zn115–Cl110": 2.39, "Zn115–C123": 5.15}, "bonded_neighbours_Å": {"Ga90": "C123 1.98, N74 2.02, N81 2.02, N78 2.05", "Cl110": "Ga91 2.23, Zn115 2.39", "Zn115": "C116 1.93, Cl109 2.29, Cl110 2.39", "C123": "H125 1.08, H126 1.09, C124 1.54, Ga90 1.98"}, "bader_charges_e": {"Ga90": 1.48, "Cl110": -0.6, "Zn115": 0.93, "C123": -0.38}, "gap_eV": {"r²SCAN+rVV10": 1.98, "HSE06-D3(BJ)": 2.7}, "dipole_e_Å": -1.82, "other_bonds_since_the_reactants": "Ga89–Cl106 and Cl109–Zn115 formed, and Ga85–Cl108, Ga89–Cl109, Ga90–Cl107, Ga90–Cl111 and Ga92–Cl114 parted"}, {"state": "the surface after the step", "is": "a minimum", "lengths_Å": {"C123–Ga90": 1.97}, "bonded_neighbours_Å": {"Ga90": "C123 1.97, N81 1.99, N78 2.02, N74 2.02", "C123": "H125 1.09, H126 1.09, C124 1.52, Ga90 1.97"}, "bader_charges_e": {"Ga90": 1.49, "C123": -0.37}, "gap_eV": {"r²SCAN+rVV10": 2.57, "HSE06-D3(BJ)": 3.25}, "band_edges_from_the_vacuum_eV": {"r²SCAN+rVV10": {"highest_filled": -7.35, "lowest_empty": -4.77}, "HSE06-D3(BJ)": {"highest_filled": -7.89, "lowest_empty": -4.64}}, "dipole_e_Å": -1.97, "other_bonds_since_the_reactants": "Ga85–Cl114, Ga89–Cl106 and Ga91–Cl108 formed, and Ga85–Cl108, Ga89–Cl109, Ga90–Cl107, Ga90–Cl111 and Ga92–Cl114 parted"}, {"state": "the leaving gas", "is": "a molecule of ZnC₂H₅Cl", "lengths_Å": {"Zn115–Cl110": 2.08}, "stiff_vibrations_per_cm": [1447, 3021, 3065], "bonded_neighbours_Å": {"Cl110": "Zn115 2.08", "Zn115": "C116 1.91, Cl110 2.08"}, "bader_charges_e": {"Cl110": -0.61, "Zn115": 0.89}, "homo_lumo_gap_eV": {"r²SCAN+rVV10": 6.1, "HSE06-D3(BJ)": 6.57}}]}, "structures": {"about": "Positions in Å of the reacting groups and the atoms that hold them, with the vacuum along +z. The minima and saddles are r²SCAN+rVV10's. The slab is periodic in its plane, so two bonded atoms may be printed a cell apart.", "the path's start": "N74 3.71 -0.10 14.73; N78 3.63 3.11 14.79; N81 6.39 1.68 14.70; Ga90 4.57 1.50 15.44; Ga91 4.59 4.71 15.40; Cl107 2.76 1.00 17.29; Cl108 0.50 3.50 17.27; Cl109 2.83 7.36 17.25; Cl110 4.37 4.33 17.54; Cl111 6.01 0.34 17.25; Zn115 3.20 2.74 20.46; C116 1.61 3.81 20.71; C117 1.71 5.26 20.21; H118 1.39 3.80 21.78; H119 0.76 3.31 20.24; H120 1.90 5.30 19.14; H121 2.52 5.80 20.70; H122 0.78 5.82 20.40; C123 4.81 1.68 20.36; C124 4.62 0.16 20.44; H125 5.46 2.01 21.18; H126 5.35 1.95 19.44; H127 5.57 -0.38 20.37; H128 3.98 -0.22 19.65; H129 4.16 -0.14 21.39", "saddle 1": "N74 3.69 -0.04 14.85; N78 3.67 3.12 14.82; N81 6.41 1.64 14.74; Ga90 4.62 1.54 15.55; Ga91 4.60 4.74 15.35; Cl107 1.75 -0.01 17.57; Cl108 1.28 3.49 17.50; Cl109 3.14 7.62 17.16; Cl110 4.54 4.92 17.52; Cl111 6.15 -0.06 17.23; Zn115 3.33 3.45 19.34; C116 2.62 4.58 20.74; C117 2.34 6.02 20.30; H118 3.32 4.57 21.58; H119 1.70 4.11 21.09; H120 1.65 6.06 19.46; H121 3.26 6.53 19.98; H122 1.91 6.61 21.11; C123 4.15 1.92 18.36; C124 4.20 0.71 19.27; H125 5.11 2.33 18.06; H126 3.39 1.89 17.55; H127 4.24 -0.26 18.77; H128 3.32 0.67 19.91; H129 5.08 0.78 19.91", "saddle 2": "N74 3.70 -0.04 14.81; N78 3.69 3.13 14.80; N81 6.41 1.61 14.77; Ga90 4.62 1.52 15.69; Ga91 4.57 4.75 15.35; Cl107 1.81 0.17 17.54; Cl108 1.52 3.60 17.53; Cl109 4.52 7.91 17.58; Cl110 4.73 4.86 17.59; Cl111 7.13 -0.27 17.46; Zn115 3.11 4.36 19.07; C116 2.65 4.70 20.91; C117 1.88 6.02 21.04; H118 3.57 4.73 21.50; H119 2.06 3.86 21.27; H120 0.95 6.00 20.47; H121 2.46 6.87 20.69; H122 1.61 6.21 22.08; C123 4.52 1.65 17.68; C124 4.52 0.50 18.70; H125 5.34 2.33 17.92; H126 3.59 2.21 17.79; H127 4.39 -0.50 18.27; H128 3.71 0.63 19.41; H129 5.45 0.49 19.26", "the path's end": "N74 3.70 -0.04 14.80; N78 3.69 3.13 14.80; N81 6.42 1.60 14.78; Ga90 4.61 1.53 15.68; Ga91 4.57 4.74 15.39; Cl107 1.83 0.21 17.52; Cl108 1.62 3.68 17.49; Cl109 4.71 8.01 17.62; Cl110 4.63 4.84 17.62; Cl111 7.24 -0.37 17.47; Zn115 3.29 6.53 18.65; C116 2.13 6.28 20.17; C117 1.21 7.44 20.53; H118 2.81 6.04 21.00; H119 1.56 5.36 19.98; H120 0.48 7.63 19.75; H121 1.76 8.37 20.69; H122 0.66 7.23 21.45; C123 4.56 1.64 17.66; C124 4.57 0.46 18.65; H125 5.40 2.29 17.89; H126 3.66 2.23 17.82; H127 4.44 -0.52 18.21; H128 3.76 0.58 19.37; H129 5.51 0.45 19.20"}, "notes_on_the_results": {"doubts": ["By the surface after the step, Ga85–Cl114 formed, and Ga89–Cl109 and Ga92–Cl114 parted too. The equation doesn't show that, and the energies include it.", "In intermediate 2 a ligand has all but passed to the reacting atom, so the adsorption energy includes most of its transfer."]}, "run_times": ["search for a molecule's low forms with the learned potential OrbMol-v2, 2 runs (9 to 15 atoms): 14 to 43 s each on 8 vCPUs (AMD EPYC).", "search for the step's paths with the learned potential PET-MAD and D3(BJ) (129 atoms): 7,705 s on 16 vCPUs (AMD EPYC).", "r²SCAN+rVV10 relaxation, with the learned potential PET-MAD choosing the steps, 10 runs (114 to 129 atoms): 76 to 441 s each on 16 vCPUs (AMD EPYC, AMD EPYC 9755, Intel Xeon).", "r²SCAN+rVV10 single point, with a search for lower electronic states, 16 runs (114 to 129 atoms): 125 to 720 s each on 16 vCPUs (AMD EPYC, AMD EPYC 9755, Intel Xeon, Intel Xeon 6975P-C, Intel Xeon Platinum 8488C).", "r²SCAN+rVV10 relaxation of a molecule in the DFT code, with the learned potential PET-MAD choosing the steps, 3 runs (9 to 15 atoms): 23 to 26 s each on 8 vCPUs (AMD EPYC, AMD EPYC 9755).", "r²SCAN+rVV10 single point of a molecule in the DFT code, with a search for lower electronic states, 5 runs (9 to 15 atoms): 29 to 53 s each on 8 vCPUs (AMD EPYC, AMD EPYC 9755).", "r²SCAN+rVV10 search for saddles and their ends in the DFT code, with the learned potential PET-MAD choosing the steps (129 atoms): 2,977 s on 16 vCPUs (AMD EPYC).", "rev-vdW-DF2 single point of a molecule in the DFT code, with a search for lower electronic states, 4 runs (9 to 15 atoms): 24 to 42 s each on 8 vCPUs (AMD EPYC, Intel Xeon).", "RPBE single point of a molecule in the DFT code, with a search for lower electronic states, 4 runs (9 to 15 atoms): 14 to 23 s each on 8 vCPUs (AMD EPYC, Intel Xeon).", "HSE06-D3(BJ) single point of a molecule in the DFT code, with a search for lower electronic states, 2 runs (9 to 15 atoms): 24 to 32 s each on 8 vCPUs (AMD EPYC).", "rev-vdW-DF2 single point, with a search for lower electronic states, 3 runs (114 to 120 atoms): 158 to 173 s each on 16 vCPUs (Intel Xeon, Intel Xeon 6975P-C).", "RPBE single point, with a search for lower electronic states, 3 runs (114 to 120 atoms): 72 to 228 s each on 16 vCPUs (AMD EPYC, Intel Xeon).", "HSE06-D3(BJ) single point, with a search for lower electronic states, 3 runs (114 to 120 atoms): 23 to 30 s each on one H100.", "rev-vdW-DF2 single points on 6 structures in the DFT code, with a search for lower electronic states (129 atoms): 707 s on 16 vCPUs (AMD EPYC).", "RPBE single points on 6 structures in the DFT code, with a search for lower electronic states (129 atoms): 1,066 s on 16 vCPUs (AMD EPYC 9755).", "HSE06-D3(BJ) single points on 6 structures in the DFT code, with a search for lower electronic states (129 atoms): 167 s on one H100.", "r²SCAN+rVV10 force constants by finite differences in the DFT code, 7 runs (114 to 129 atoms): 607 to 3,251 s each on 16 vCPUs (AMD EPYC, AMD EPYC 9755, Intel Xeon, Intel Xeon 6975P-C).", "r²SCAN+rVV10 force constants by finite differences in the DFT code, 2 runs (9 to 15 atoms): 108 to 279 s each on 8 vCPUs (AMD EPYC).", "search for bound states with the learned potential PET-MAD and D3(BJ) (129 atoms): 250 s on 16 vCPUs (Intel Xeon).", "ωB97M-V single point, with a search for lower electronic states, 2 runs (114 to 120 atoms): 77 to 86 s each on one H100.", "search for low forms with the learned potential PET-MAD and D3(BJ) (120 atoms): 1,419 s on 16 vCPUs (AMD EPYC).", "r²SCAN+rVV10 relaxation of a molecule in the DFT code, with the learned potential OrbMol-v2 choosing the steps, 2 runs (9 to 15 atoms): 18 to 21 s each on 16 vCPUs (AMD EPYC).", "HSE06-D3(BJ) single point of a molecule in the DFT code, with a search for lower electronic states, 2 runs (9 to 15 atoms): 13 to 14 s each on one H200.", "ωB97M-V single point of a molecule in the DFT code, with a search for lower electronic states, 2 runs (9 to 15 atoms): 20 to 21 s each on one H200."]}